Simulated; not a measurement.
{"subject": "Segregation of As in place of Si to the (211) twin boundary of WSi2 (C11b)", "series": ["Guests in place of Si at the (211) twin boundary of WSi2 (C11b), in which the guest changes", "As in place of Si at the grain boundaries of WSi2 (C11b), in which the boundary changes"], "method": "Plane-wave PAW r²SCAN, at a cutoff of 390 eV, with no spin–orbit coupling, zero-point energy or entropy. The periodic cell has 162 sites and one guest for every 0.85 nm² of the boundary, 8.4 Å from its images. Its size is fixed, and its second boundary, whose atoms are held, is 12.9 Å away. The learned potential PET-MAD proposed forms at the boundary from 47 starts. r²SCAN relaxed 6 of those forms, mostly the likeliest to be lowest. The perfect crystal, in a cell of 81 sites, was searched likewise. Throughout, the perfect crystal included, the guest replaces one Si atom. It may prefer another sort of site, which isn't compared here. A guest beside a vacancy wasn't tried, and a large one may lie lower there. Relaxations ran to 0.015 eV/Å, looser than the program's default, on 4 k-points with a Gaussian smearing of 0.25 eV. Each energy is a single point on 27 k-points, at a smearing of 0.15 eV, with a search for lower electronic states, extrapolated to no smearing. In those the program solves a few k-points and interpolates to the rest, which isn't its default, and the search's trials take a coarser mesh. The other cells' meshes are about as dense. The other methods are such single points on r²SCAN's lowest structures, scaled to their own volume of WSi2: PBEsol (330 eV, lengths × 0.9988) and RPBE (330 eV, lengths × 1.011). Neighbours are an element's atoms up to 1.25 times as far as its nearest. A segregation energy is a form's energy less that of the guest's lowest form in the perfect crystal, so a negative one means that the boundary binds it. The perfect crystal's lowest form was also relaxed in r²SCAN in a cell of 432 sites. That changes its lowest energy by -0.05 eV in r²SCAN, -0.02 eV in PBEsol and -0.02 eV in RPBE, and the segregation energies count from there. Whether the guest would dissolve or precipitate isn't tested.", "known_errors": "In our tests on 6 cases in conducting compounds, twice the area moved the lowest segregation energy by 0.03 eV on average (3% of the mean size, and at most 0.05 eV), and the change in the work of separation by 0.02 eV on average (2% of the mean size, and at most 0.03 eV). Harder searches on other potentials found a form over 0.05 eV lower, in the bulk or at the boundary, in 1 of 20 random cases, and on the faces in 1 of 20. The wider cells were of NiAl, RuAl and TiN, the searches were in those, ZrN and TaN, and neither had a silicide or an antisite. In MoSi2 and WSi2 a defect's energy can converge slowly with the cell's size. So a weak binding's sign may differ at a lower coverage. ", "lab_check": "Too few measurements could be compared to pass or fail our segregation energies in conducting compounds. Against the only one, a loosely measured free energy in NiAl, r²SCAN bound the guest too strongly, by 438% of the measured size.", "clean_boundary": {"method": "r²SCAN", "crystal": "C11b", "disorientation_deg": 42.16, "energy_J_m2": 1.596, "excess_volume_A": 0.22, "work_of_separation_J_m2": 3.33, "roomiest_hole_radius_A": 2.23, "roomiest_hole_radius_in_the_bulk_A": 1.74, "repeat_in_coincidence_cells": 1, "found_by": "A search of 1,173 trials on interatomic potentials, ranked by the learned PET-MAD, varied the grains' slide, the boundary's number of atoms and its repeat, at the crystal's composition. r²SCAN relaxed the lowest candidates, and this is the lowest of those that ended soundly, or the simplest that ties with it."}, "in_the_perfect_crystal": [{"form": "in place of Si", "r²SCAN": {"site_without_the_guest": {"neighbours": "9 Si at a mean 2.88 Å and 5 W at a mean 2.61 Å", "Voronoi_volume_A3": 13.4}, "guest_to_neighbours_A": {"W": [2.61, 2.61, 2.61, 2.61, 2.62], "Si": [2.64, 2.68, 2.68, 2.68, 2.69, 3.22, 3.22, 3.23, 3.23]}, "guest_Voronoi_volume_A3": 13.9, "largest_move_of_the_host_A": 0.06, "guest_Bader_charge_e": -0.55}}], "at_the_boundary": [{"form": "in place of Si, on the plane (the roomiest site)", "such_places_per_nm2": 3.51, "r²SCAN": {"site_without_the_guest": {"neighbours": "7 Si at a mean 2.82 Å and 6 W at a mean 2.87 Å", "Voronoi_volume_A3": 15.3}, "guest_to_neighbours_A": {"Si": [2.65, 2.69, 2.69, 2.77, 2.77, 3.18, 3.18], "W": [2.66, 2.66, 2.73, 2.75, 3.27, 3.27]}, "guest_Voronoi_volume_A3": 15.8, "largest_move_of_the_host_A": 0.08, "guest_Bader_charge_e": -0.38, "segregation_energy_eV": -0.6}}, {"form": "in place of Si, 1.2 Å from the plane", "such_places_per_nm2": 7.02, "r²SCAN": {"site_without_the_guest": {"neighbours": "5 Si at a mean 2.59 Å and 4 W at a mean 2.59 Å", "Voronoi_volume_A3": 13.9}, "guest_to_neighbours_A": {"Si": [2.36, 2.63, 2.67, 2.75, 2.8], "W": [2.55, 2.62, 2.63, 2.71]}, "guest_Voronoi_volume_A3": 14.5, "largest_move_of_the_host_A": 0.12, "guest_Bader_charge_e": -0.74, "segregation_energy_eV": -0.5}}, {"form": "in place of Si, 2.5 Å from the plane", "such_places_per_nm2": 7.02, "r²SCAN": {"site_without_the_guest": {"neighbours": "8 Si at a mean 2.84 Å and 5 W at a mean 2.64 Å", "Voronoi_volume_A3": 13.9}, "guest_to_neighbours_A": {"W": [2.59, 2.62, 2.63, 2.64, 2.73], "Si": [2.65, 2.65, 2.69, 2.72, 2.81, 3.1, 3.22, 3.22, 3.26]}, "guest_Voronoi_volume_A3": 14.4, "largest_move_of_the_host_A": 0.06, "guest_Bader_charge_e": -0.54, "segregation_energy_eV": -0.24}}, {"form": "in place of Si, 3.4 Å from the plane", "such_places_per_nm2": 7.02, "r²SCAN": {"site_without_the_guest": {"neighbours": "5 Si at a mean 2.58 Å and 5 W at a mean 2.60 Å", "Voronoi_volume_A3": 13.2}, "guest_to_neighbours_A": {"W": [2.58, 2.6, 2.61, 2.62, 2.63], "Si": [2.58, 2.63, 2.65, 2.67, 2.7, 3.22]}, "guest_Voronoi_volume_A3": 13.7, "largest_move_of_the_host_A": 0.09, "guest_Bader_charge_e": -0.57, "segregation_energy_eV": -0.03}}, {"form": "in place of Si, on the plane (the tightest site)", "such_places_per_nm2": 3.51, "r²SCAN": {"site_without_the_guest": {"neighbours": "5 Si at a mean 2.59 Å and 4 W at a mean 2.48 Å", "Voronoi_volume_A3": 13.2}, "guest_to_neighbours_A": {"Si": [2.46, 2.46, 2.69, 2.84, 2.84], "W": [2.47, 2.47, 2.48, 2.53]}, "guest_Voronoi_volume_A3": 13.8, "largest_move_of_the_host_A": 0.08, "guest_Bader_charge_e": -0.74, "segregation_energy_eV": 0.02}}, {"form": "in place of Si, 2.0 Å from the plane", "such_places_per_nm2": 7.02, "r²SCAN": {"site_without_the_guest": {"neighbours": "5 Si at a mean 2.57 Å and 5 W at a mean 2.61 Å", "Voronoi_volume_A3": 13.4}, "guest_to_neighbours_A": {"Si": [2.46, 2.65, 2.68, 2.7, 2.71], "W": [2.59, 2.6, 2.63, 2.64, 2.66]}, "guest_Voronoi_volume_A3": 14.0, "largest_move_of_the_host_A": 0.09, "guest_Bader_charge_e": -0.63, "segregation_energy_eV": 0.04}}], "lowest_form": {"segregation_energy_eV": {"r²SCAN": -0.6, "PBEsol": -0.63, "RPBE": -0.69}, "agreement": "The methods agree on the sign. In r²SCAN, PBEsol and RPBE the boundary binds the guest. They span 0.09 eV, or 13% of the largest."}, "cohesion": {"method": "The cell is parted at the weakest cut that was found for the clean boundary (others may be as weak) by 13 Å of vacuum, with a dipole correction, and relaxed. The change in the work of separation is the guest's energy on the faces less that in its lowest form at the boundary (Rice and Wang's measure), so a positive one strengthens it and a negative one embrittles it. This is ideal brittle parting, with no plasticity, and it matters only as far as the guest gathers there. r²SCAN relaxed 3 of the potential's forms on the faces.", "lab_check": "Too few measurements could be compared to pass or fail our changes to cohesion in conducting compounds. r²SCAN had the right sign for 0 of 2 guests that mechanical tests find to strengthen NiAl's boundaries, or for 2 of 2 with the guest left where the cut finds it. No other compound was checked.", "with_the_guest_in_its_lowest_form_on_or_just_under_either_face": {"form": "in place of Si, 0.2 Å beyond the outermost plane of a face that ends in Si", "r²SCAN": {"site_without_the_guest": {"neighbours": "2 Si at a mean 2.52 Å and 3 W at a mean 2.58 Å"}, "guest_to_neighbours_A": {"W": [2.55, 2.64, 2.8], "Si": [2.57, 2.79]}, "largest_move_of_the_host_A": 0.02, "guest_Bader_charge_e": -0.55, "change_in_work_function_eV": -0.06, "segregation_energy_eV": -2.04}, "change_in_work_of_separation_eV_per_guest": {"r²SCAN": -1.44, "PBEsol": -1.24, "RPBE": -1.25}, "at_this_coverage": {"r²SCAN": {"J_m2": -0.27, "percent_of_the_clean_work": -8.1}}, "agreement": "The methods agree on the sign. In r²SCAN, PBEsol and RPBE it lowers the work of separation of the boundary. They span 0.20 eV, or 14% of the largest."}, "with_the_guest_left_where_that_cut_finds_it": {"form": "in place of Si, 0.7 Å beneath the outermost plane of a face that ends in Si, though open to the vacuum", "r²SCAN": {"site_without_the_guest": {"neighbours": "4 Si at a mean 2.55 Å and 4 W at a mean 2.62 Å"}, "guest_to_neighbours_A": {"W": [2.58, 2.62, 2.68, 2.82], "Si": [2.59, 2.62, 2.72, 2.84]}, "largest_move_of_the_host_A": 0.15, "guest_Bader_charge_e": -0.55, "change_in_work_function_eV": -0.09, "segregation_energy_eV": -1.0}, "change_in_work_of_separation_eV_per_guest": {"r²SCAN": -0.4, "PBEsol": -0.33, "RPBE": -0.32}, "at_this_coverage": {"r²SCAN": {"J_m2": -0.07, "percent_of_the_clean_work": -2.3}}, "agreement": "The methods agree on the sign. In r²SCAN, PBEsol and RPBE it lowers the work of this parting, which isn't the easiest. They span 0.08 eV, or 20% of the largest."}}, "structure": {"about": "The lowest form at the boundary, relaxed in r²SCAN, in Å, from the guest outwards. The boundary is normal to z.", "cell": [[9.336, 3.967, 0.0], [-2.873, 7.935, 0.0], [0.0, 0.0, 25.862]], "atoms": "As 0.00 0.00 0.00; Si 2.32 -1.28 0.00; W -1.85 1.06 -1.59; W -1.85 1.07 1.59; Si -1.86 -1.53 1.20; Si -1.86 -1.53 -1.20; W 2.44 1.23 0.00; W 0.29 -2.73 0.00; Si 0.36 2.47 1.21; Si 0.36 2.47 -1.21; Si 1.04 -1.74 2.45; Si 1.04 -1.74 -2.45; W 1.08 0.83 2.97; W 1.08 0.83 -2.97; Si -1.07 -0.57 3.41; Si -1.07 -0.57 -3.41; Si 3.20 -0.31 2.00; Si 3.20 -0.32 -2.00; Si -2.79 2.73 0.00; W -1.08 -3.14 2.95; W -1.08 -3.14 -2.95; Si -3.98 -0.31 -2.00; Si -3.98 -0.31 2.00; Si -1.10 1.97 3.87; Si -1.10 1.97 -3.87; Si -2.14 -3.94 0.00; Si 2.17 3.98 0.00; Si -1.81 3.66 -1.99; Si -1.81 3.66 1.99; Si 3.18 2.23 2.45; Si 3.18 2.23 -2.45; W 3.22 -2.92 1.59; W 3.23 -2.92 -1.59; W -4.77 1.25 0.00; Si 1.09 3.39 3.43; Si 1.09 3.39 -3.43; Si 4.39 2.73 0.00; W -3.99 -2.92 -1.58; W -3.99 -2.92 1.58; Si -4.00 2.24 -2.46; Si -4.00 2.24 2.46; Si 1.79 -0.84 4.84; Si 1.79 -0.84 -4.84; Si -3.25 -2.00 3.87; Si -3.25 -2.00 -3.87; W -3.24 0.57 4.35; W -3.24 0.57 -4.35; Si 5.40 -1.52 1.22; Si 5.40 -1.52 -1.22; Si -0.38 -2.27 5.27; Si -0.38 -2.27 -5.27; W -0.38 0.30 5.77; W -0.37 0.30 -5.77; W 1.79 -3.39 4.35; W 1.79 -3.39 -4.35; Si 1.78 1.70 5.27; Si 1.78 1.70 -5.27; Si 3.94 -2.00 3.87; Si 3.94 -2.00 -3.87; W 3.94 0.57 4.35; W 3.94 0.57 -4.35; W 3.24 4.79 2.97; W 3.24 4.79 -2.97; Si -3.22 -4.54 3.43; Si -3.22 -4.54 -3.43; Si -3.24 3.13 4.84; Si -3.24 3.13 -4.84; Si -2.52 -1.09 6.24; Si -2.52 -1.10 -6.24; Si -0.37 2.87 6.24; Si -0.37 2.87 -6.24; Si 3.94 3.12 4.85; Si 3.95 3.12 -4.85; W -2.53 -3.66 5.77; W -2.53 -3.66 -5.77; Si -2.53 1.44 6.70; Si -2.53 1.44 -6.70; W 1.78 4.27 5.77; W 1.78 4.27 -5.78; Si 2.50 -2.53 6.70; Si 2.50 -2.53 -6.70; W 2.50 0.04 7.17; W 2.51 0.04 -7.17; Si -5.40 1.70 5.27; Si -5.40 1.70 -5.28; Si 0.35 -1.35 7.66; Si 0.35 -1.35 -7.66; Si 4.66 -1.09 6.24; Si 4.66 -1.09 -6.24; W 0.35 -3.92 7.16; W 0.35 -3.92 -7.17; Si 0.34 1.19 8.09; Si 0.34 1.19 -8.09; Si 4.65 1.44 6.70; Si 4.65 1.44 -6.70; Si 2.51 2.61 7.67; Si 2.51 2.61 -7.67; W -4.68 0.04 7.17; W -4.68 0.04 -7.17; Si -1.81 -2.78 8.09; Si -1.81 -2.78 -8.09; W -1.81 -0.22 8.59; W -1.81 -0.22 -8.59; W 0.35 3.74 8.59; W 0.35 3.74 -8.59; Si -1.80 -5.32 7.66; Si -1.80 -5.32 -7.67; Si -1.80 2.35 9.07; Si -1.80 2.35 -9.07; Si 3.23 -1.62 9.07; Si 3.23 -1.62 -9.07; Si 2.50 5.16 8.09; Si 2.50 5.16 -8.10; Si -3.95 -1.62 9.07; Si -3.95 -1.62 -9.07; Si 1.04 -3.05 9.51; Si 1.04 -3.05 -9.51; W 1.05 -0.48 9.97; W 1.05 -0.48 -9.98; Si 3.20 0.92 9.51; Si 3.20 0.92 -9.51; W 5.37 -0.22 8.59; W 5.37 -0.22 -8.59; Si -3.98 0.92 9.51; Si -3.98 0.92 -9.51; Si -1.05 -1.89 10.49; Si -1.05 -1.89 -10.49; Si 1.10 2.08 10.49; Si 1.10 2.08 -10.49; W -1.10 -4.45 9.97; W -1.10 -4.45 -9.98; Si -1.07 0.65 10.94; Si -1.07 0.65 -10.94; W 3.21 3.49 9.97; W 3.21 3.49 -9.98; W -3.23 -0.71 11.36; W -3.23 -0.71 -11.36; W -1.07 3.25 11.36; W -1.07 3.25 -11.36; Si -3.23 -3.31 10.94; Si -3.23 -3.31 -10.94; Si 1.08 4.62 10.94; Si 1.08 4.62 -10.94; Si 1.77 -2.10 11.72; Si 1.77 -2.10 -11.72; W 3.95 -0.71 11.36; W 3.95 -0.71 -11.36; Si -3.26 1.86 11.72; Si -3.26 1.86 -11.72; Si -3.21 -5.86 10.49; Si -3.21 -5.86 -10.49; Si 3.92 1.86 11.72; Si 3.92 1.86 -11.72; W -0.29 -0.91 12.93; Si -0.11 1.59 12.93; Si 2.12 0.32 12.93; Si -2.27 -2.38 12.93; W 1.87 3.06 12.93; Si -0.04 -3.65 12.93; Si -5.06 0.32 12.93; W -2.44 -4.88 12.93; Si 4.91 -2.38 12.93"}, "run_times": ["relaxations with the learned potential PET-MAD, which propose the guest's sites, 3 runs (81 to 162 atoms): 48 to 258 s each on 16 vCPUs (AMD EPYC, Intel Xeon).", "r²SCAN relaxation, 16 runs (81 to 162 atoms): 53 to 884 s each on 8 vCPUs (AMD EPYC, Intel Xeon).", "r²SCAN single point, with a search for lower electronic states, in the DFT code, 4 runs (81 atoms): 210 to 336 s each on 8 vCPUs (AMD EPYC, Intel Xeon).", "PBEsol stresses of the perfect crystal, for its lattice, in the DFT code (3 atoms): 22 s on 16 vCPUs (AMD EPYC).", "PBEsol single point, with a search for lower electronic states, in the DFT code, 4 runs (81 atoms): 87 to 161 s each on 8 vCPUs (AMD EPYC).", "RPBE stresses of the perfect crystal, for its lattice, in the DFT code (3 atoms): 25 s on 16 vCPUs (AMD EPYC).", "RPBE single point, with a search for lower electronic states, in the DFT code, 4 runs (81 atoms): 103 to 179 s each on 8 vCPUs (AMD EPYC, Intel Xeon).", "r²SCAN single point, with a search for lower electronic states, in the DFT code, 8 runs (162 atoms): 490 to 938 s each on 16 vCPUs (AMD EPYC).", "PBEsol single point, with a search for lower electronic states, in the DFT code, 5 runs (162 atoms): 14 to 21 s each on one H200.", "RPBE single point, with a search for lower electronic states, in the DFT code, 5 runs (162 atoms): 16 to 23 s each on one H200.", "r²SCAN single point, with a search for lower electronic states, in the DFT code, 2 runs (162 atoms): 40 to 45 s each on one H200.", "r²SCAN relaxation (432 atoms): 15 s on one H100.", "r²SCAN single point, with a search for lower electronic states, in the DFT code, 2 runs (432 atoms): 49 to 60 s each on one H100.", "PBEsol single point, with a search for lower electronic states, in the DFT code, 2 runs (432 atoms): 25 to 29 s each on one H100.", "RPBE single point, with a search for lower electronic states, in the DFT code, 2 runs (432 atoms): 24 to 31 s each on one H100."]}